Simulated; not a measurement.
{"formula": "ZrZnIn", "space_group": "Amm2", "property": "plasma frequency and Fermi velocity", "method": {"name": "r²SCAN", "program": "The DFT code and BoltzTraP2 26.3.1", "known_error": "In our tests on 28 metals, its plasma frequencies missed the measured ones by 13% in the median and were mostly too high, most of all in the magnets Fe and FeSn, at 1.7 and 2.6 times the measured."}, "notes": ["BoltzTraP2 interpolated the bands from 2040 irreducible k-points. The sums over the Fermi surface are at 300 K, without spin–orbit coupling. The plasma frequency is Drude's, unscreened. All electrons are taken to have one mean free path λ, which isn't calculated. Correlations that make electrons heavier are left out."], "structure": {"cell": {"a": 4.356, "b": 4.11, "c": 13.188}, "sites": [["Zr", "2a", 0, 0, 0], ["Zr", "2a", 0, 0, 0.3151], ["Zn", "2a", 0, 0, 0.6523], ["Zn", "2b", 0.5, 0, 0.4861], ["In", "2b", 0.5, 0, 0.1541], ["In", "2b", 0.5, 0, 0.8361]], "relaxed_in": "r²SCAN", "starting_structure": "a calculated one from the Alexandria database"}, "values": {"plasma_frequency_eV": 3.89, "rms_fermi_velocity_1e5_m_per_s": 5.15, "resistivity_times_mean_free_path_1e-16_ohm_m2": 17.7, "lowest_plasma_frequency_eV": 3.06, "highest_plasma_frequency_eV": 4.77, "resistivity_times_mean_free_path_along_best_axis_1e-16_ohm_m2": 12.0, "resistivity_times_mean_free_path_along_worst_axis_1e-16_ohm_m2": 27.5}, "ground_state": {"method": "r²SCAN", "program": "dft", "energy_above_hull_meV_per_atom": 43, "magnetic_order": "none"}, "notes_on_the_results": {"notes": ["The plasma frequency is 4.77 eV along b, 3.64 along c and 3.06 along a, with a root mean square of 3.89. On their own k-mesh, these sums have 0.43 states per eV and atom at the Fermi level.", "The resistivity times λ is 12.0 × 10⁻¹⁶ Ω m² along b, 20.0 along c and 27.5 along a, with a harmonic mean of 17.7.", "The remaining notes are on the crystal's structure and ground state.", "Another structure of this formula, one from OQMD in space group Cmmm, lies 15 meV per atom below the crystal."]}, "run_times": {"this_property": ["r²SCAN single point with band energies (6 atoms, 400 k-points, bands at 122 k-points): 23 s on 4 vCPUs (Intel Xeon).", "r²SCAN single point with band energies, 6 runs (6 atoms, 400 k-points): from 6 s (bands at 302 k-points) to 1.7 min (bands at 2,040 k-points) on 16 vCPUs, summing to 2.8 min.", "BoltzTraP2, band interpolation and Boltzmann transport, 4 runs (6 atoms, 5 bands): from 5 s (122 irreducible k-points) to 29 s (2,040 irreducible k-points) on 4 vCPUs (AMD EPYC), summing to 46 s.", "Together these used 49 vCPU-minutes."]}}